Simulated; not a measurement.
{"formula": "Pb3(B3O7)(NO3)", "space_group": "Pnma", "property": "relaxed structure and ground state", "method": {"name": "SCAN", "program": "VASP 6.6.1", "in_general": "The crystal is relaxed with density functional theory in VASP, a plane-wave PAW code, using SCAN, a meta-GGA functional, with spin. DFT starts from a learned potential's guess (PET-MAD or PET-OMat) where that lies near the starting structure, and from the starting structure too where the guess goes far. A few collinear magnetic orders are tried wherever a moment survives, and the relaxation keeps the starting symmetry unless such an order lowers it. All this is at 0 K, for perfectly ordered crystals, without zero-point energy, spin–orbit coupling, a Hubbard U or long-range dispersion forces. VASP gives the energies, forces and stresses, and our own optimiser moves the atoms and the cell, with the stress corrected for the finite cutoff.", "caveats": ["Spin–orbit coupling, which is left out, may narrow this gap. In our tests on 186 insulators with lead, pooled over methods from PBE and r²SCAN to hybrids and G₀W₀, it took 0.3 eV off the gap in the median, and up to 1.4."]}, "structure": {"cell": {"a": 10.356, "b": 7.988, "c": 11.093}, "sites": [["Pb", "4c", 0.2249, 0.25, 0.0373], ["Pb", "8d", 0.0792, 0.52, 0.7693], ["B", "4c", 0.1593, 0.25, 0.3036], ["B", "8d", 0.1244, 0.0985, 0.4967], ["N", "4c", 0.3868, 0.25, 0.5873], ["O", "4c", 0.0536, 0.25, 0.2151], ["O", "4c", 0.1064, 0.25, 0.5562], ["O", "4c", 0.2822, 0.25, 0.238], ["O", "4c", 0.3731, 0.25, 0.699], ["O", "8d", 0.1038, 0.614, 0.0312], ["O", "8d", 0.1211, 0.5443, 0.5626], ["O", "8d", 0.1519, 0.096, 0.3765]], "relaxed_in": "SCAN", "starting_structure": "a measured one from the Crystallography Open Database", "before_relaxation": {"space_group": "Pnma", "cell": {"a": 10.348, "b": 7.891, "c": 11.212}, "sites": [["Pb", "4c", 0.2237, 0.25, 0.0362], ["Pb", "8d", 0.0867, 0.5191, 0.7647], ["B", "4c", 0.1539, 0.25, 0.3043], ["B", "8d", 0.1232, 0.0974, 0.4963], ["N", "4c", 0.3838, 0.25, 0.5942], ["O", "4c", 0.0437, 0.25, 0.2223], ["O", "4c", 0.1002, 0.25, 0.5538], ["O", "4c", 0.2734, 0.25, 0.2332], ["O", "4c", 0.3616, 0.25, 0.7012], ["O", "8d", 0.1024, 0.6151, 0.0377], ["O", "8d", 0.1209, 0.5484, 0.561], ["O", "8d", 0.1527, 0.0952, 0.3767]]}}, "values": {"volume_Å3_per_atom": 13.49, "density_g_per_cm3": 5.99, "formation_energy_eV_per_atom": -1.703, "band_gap_eV": 3.41, "least_direct_gap_eV": 3.45, "magnetic_order": "none"}, "measured": ["Measured at an unlisted temperature: a = 10.348 Å, b = 7.891 Å and c = 11.212 Å (Song et al., Inorganic Chemistry, 2013; COD 4335616). The relaxed volume is 0.2% larger. In the measured cell, the relaxed fractional coordinates put every atom within 0.13 Å of its measured place."], "notes_on_the_results": {"notes": ["Relaxed Pb₃(B₃O₇)(NO₃): space group Pnma, 68 atoms in the primitive cell, 13.49 Å³ per atom, 5.99 g/cm³", "Neighbours: Pb1 has 4 O (1 at 2.30, 2 at 2.31 and 1 at 2.65 Å) [PbO₄, all to one side, with angles of 57, 73, 91 and 112°; 2 more O at 3.17 Å]. Pb2 has 8 O (3 at 2.30 to 2.36 and 5 at 2.95 to 3.10 Å) [1 more O at 3.21 Å]. B1 has 4 O at 1.47 Å. B2 has 3 O (2 at 1.36 and 1 at 1.39 Å). N has 3 O (1 at 1.25 and 2 at 1.26 Å). O1 has 1 B at 1.47 Å and 3 Pb (2 at 2.30 and 1 at 2.65 Å). O2 has 2 B at 1.39 Å (121° apart). O3 has 1 B at 1.47 Å and 3 Pb (1 at 2.30 and 2 at 2.36 Å). O4 has 1 N at 1.25 Å. O5 has 1 N at 1.26 Å and 1 Pb at 3.01 Å (N–O–Pb 134°). O6 has 1 B at 1.36 Å and 2 Pb at 2.31 and 2.34 Å. O7 has 2 B at 1.36 and 1.47 Å (122° apart) and 1 Pb at 2.95 Å. The shortest Pb–B distance is 3.03 Å, Pb–N 3.34 Å and Pb–Pb 3.67 Å.", "Formation energy: −1.703 eV per atom, from fcc Pb (space group Fm-3m), α-rhombohedral B (space group R-3m), N₂ molecules and O₂ molecules.", "Magnetism: no moments survive from a start with parallel spins.", "Band gap (SCAN): 3.41 eV, indirect, from Γ to the zone-boundary point k = (0.5, 0, 0.5). The least direct gap is 3.45 eV, at Γ. Spin–orbit coupling, which is left out, may narrow this gap. In our tests on 186 insulators with lead, pooled over methods from PBE and r²SCAN to hybrids and G₀W₀, it took 0.3 eV off the gap in the median, and up to 1.4. Here k is in the reciprocal axes of the conventional cell."]}, "run_times": {"this_calculation": ["The learned potential PET-MAD, first guess at the structure, which DFT may not use (68 atoms): 22 s on 4 vCPUs (Intel Xeon).", "VASP, SCAN single point (68 atoms, 8 k-points, spin-polarised, light settings): 19 min on 16 vCPUs (Intel Xeon).", "The learned potential PET-OMat, finite-difference Hessian to precondition DFT's relaxation, 2 runs (68 atoms): 20 to 22 s each on 4 vCPUs.", "VASP, SCAN relaxation (68 atoms, 8 k-points, 7 steps): 81 min on 16 vCPUs (AMD EPYC).", "VASP, SCAN relaxation (68 atoms, 24 k-points, 3 steps): 47 min on 32 vCPUs (AMD EPYC).", "VASP, SCAN single point with band energies (68 atoms, 12 k-points, bands at 65 k-points): 93 min on 16 vCPUs (Intel Xeon).", "Together these used 77 vCPU-hours."]}}